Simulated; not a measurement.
{"formula": "Ba3Si2B6O16", "space_group": "P-1", "property": "Seebeck coefficient against doping and temperature", "of": {"carriers": "electrons"}, "method": {"name": "Boltzmann equation at a constant relaxation time, on HSE06's bands with spin–orbit coupling, as our own script fitted them to its levels and r²SCAN's", "program": "The DFT code and BoltzTraP2 26.3.1", "known_error": "In our only tests with gaps over 1 eV in r²SCAN, on three oxides and TiCoSb, whose gaps reach 2.2 eV, it fell short of all 14 measured coefficients, typically by a third. Our checks add no k-points between the lines that a note describes, so a value can occasionally be off by several times what they show, above all where many bands cross near an edge, as in a supercell."}, "notes": ["Each mass is that of one parabolic band with as many electrons and the same conductivity or Seebeck coefficient.", "The values without an axis are for grains of all orientations side by side. In so low a symmetry the axes are the conductivity's principal ones, which are found anew at each doping and temperature.", "While one sign of carrier conducts, the coefficient depends on how the relaxation time changes with energy, and not on its length. The second set of values has scattering in proportion to the density of states, which in doped crystals missed measurements by more, nearly always falling short, and sometimes had the wrong sign.", "The highest power factor is sought among the dopings of 10¹⁷ to 10²¹ per cm³ that give the coefficient the carriers' own sign, and leave the Fermi level within 0.5 eV of the gap.", "Doping only moves the Fermi level in the static crystal's bands, which is crude at 10²¹ per cm³. Phonon drag and polarons are left out, and whether the crystal can be so doped or so heated isn't calculated.", "The remaining notes are on the crystal's structure and ground state.", "The gap in r²SCAN is typically 20 to 30% too narrow, by our tests."], "values": {"net_doping_per_cm3": [1e+18, 1e+19, 1e+20, 1e+21], "seebeck_coefficient_microvolt_per_K": {"300 K": [-424, -232, -78, -14], "600 K": [-516, -319, -142, -43], "900 K": [-579, -382, -197, -74]}, "seebeck_coefficient_with_scattering_by_density_of_states_microvolt_per_K": {"300 K": [-376, -187, -42, 65], "600 K": [-459, -263, -85, 57], "900 K": [-514, -316, -128, 29]}, "seebeck_coefficient_by_axis_microvolt_per_K": {"best conducting": {"300 K": [-427, -235, -83, -22], "600 K": [-523, -327, -151, -49], "900 K": [-589, -392, -207, -75]}, "second": {"300 K": [-424, -231, -78, -9], "600 K": [-514, -318, -140, -39], "900 K": [-576, -380, -194, -79]}, "third": {"300 K": [-421, -229, -73, 10], "600 K": [-506, -309, -127, -30], "900 K": [-565, -368, -182, -63]}}, "conductivity_over_relaxation_time_1e18_per_ohm_m_s": {"300 K": [0.047, 0.46, 4.2, 17], "600 K": [0.042, 0.41, 3.7, 16], "900 K": [0.032, 0.32, 2.8, 13]}, "conductivity_over_relaxation_time_by_axis_1e18_per_ohm_m_s": {"best conducting": {"300 K": [0.056, 0.56, 5.3, 29], "600 K": [0.052, 0.52, 4.8, 25], "900 K": [0.042, 0.42, 3.8, 20]}, "second": {"300 K": [0.044, 0.44, 4.0, 16], "600 K": [0.039, 0.39, 3.5, 14], "900 K": [0.03, 0.3, 2.7, 12]}, "third": {"300 K": [0.039, 0.38, 3.3, 6.8], "600 K": [0.033, 0.33, 2.8, 8.0], "900 K": [0.024, 0.24, 2.1, 7.8]}}, "fermi_level_above_the_conduction_band_bottom_eV": {"300 K": [-0.06, 0.0, 0.12, 0.39], "600 K": [-0.18, -0.06, 0.1, 0.35], "900 K": [-0.34, -0.16, 0.04, 0.3]}, "conductivity_mass_in_electron_masses": {"300 K": [0.61, 0.61, 0.67, 1.6], "600 K": [0.68, 0.69, 0.76, 1.8], "900 K": [0.87, 0.88, 0.99, 2.1]}, "seebeck_mass_in_electron_masses": {"300 K": [0.58, 0.58, 0.59, 0.47], "600 K": [0.59, 0.59, 0.61, 0.72], "900 K": [0.65, 0.65, 0.67, 0.85]}, "highest_power_factor_over_relaxation_time_1e10_W_per_m_K2_s": {"300 K": 3.0, "600 K": 7.4, "900 K": 11}, "doping_at_that_power_factor_per_cm3": {"300 K": 3e+19, "600 K": 9e+19, "900 K": 2e+20}, "seebeck_coefficient_at_that_power_factor_microvolt_per_K": {"300 K": -140, "600 K": -152, "900 K": -163}, "gap_of_these_bands_eV": 7.37}, "structure": {"cell": {"a": 5.032, "b": 7.572, "c": 8.547, "alpha": 77.17, "beta": 77.73, "gamma": 87.36}, "sites": [["Ba", "1a", 0, 0, 0], ["Ba", "2i", 0.1211, 0.5798, 0.7341], ["Si", "2i", 0.2589, 0.1738, 0.5595], ["B", "2i", 0.3167, 0.7597, 0.296], ["B", "2i", 0.469, 0.3047, 0.9755], ["B", "2i", 0.4787, 0.0916, 0.253], ["O", "2i", 0.0287, 0.7267, 0.3888], ["O", "2i", 0.2003, 0.3242, 0.9943], ["O", "2i", 0.2786, 0.972, 0.6724], ["O", "2i", 0.2847, 0.1783, 0.3665], ["O", "2i", 0.3551, 0.6391, 0.1784], ["O", "2i", 0.3655, 0.9451, 0.2048], ["O", "2i", 0.4041, 0.7715, 0.8954], ["O", "2i", 0.4987, 0.7057, 0.4147]], "relaxed_in": "r²SCAN", "starting_structure": "a measured one from the Crystallography Open Database"}, "ground_state": {"method": "r²SCAN", "program": "dft", "energy_above_hull_meV_per_atom": 0, "magnetic_order": "none"}, "notes_on_the_results": {"notes": ["The bands are r²SCAN's, corrected by a fit to HSE06's own levels at 40 k-points. Near the edges the fit misses a point that is left out of it by about 2 meV, on average.", "The bands have a gap of 7.37 eV, against a gap of 6.25 eV in r²SCAN with spin–orbit coupling.", "Within 0.3 eV of their bottom, the conduction bands have minima at Γ (one valley).", "The sums count the calculated bands' states within 1.2 eV of the band edges, with BoltzTraP2's limit on the Fermi function's argument (fd._FD_XMAX) set to 60. For the second set, our script finds the mean squared velocity at each energy in bins of 0.005 meV, on up to eight randomly shifted k-meshes.", "BoltzTraP2 interpolated the bands from 1,282 k-points that symmetry leaves distinct, and misses further points near the edges by about 1 meV. The crystal's lattice planes lie up to 8.2 Å apart, so each k-point near a band edge was put on a line of 16 across the zone, at right angles to those planes. As a check, the sums were repeated with lines of half as many, and with a Fourier series that is smoother from one line to the next, each time with other random shifts. That changes the given tables of Seebeck coefficients and conductivities by 1% or less, with a coefficient's size taken as at least 86 μV/K and at most 500."]}, "run_times": {"this_property": ["r²SCAN+SOC single point with band energies, 18 runs (27 atoms, 36 k-points): from 21 s (bands at 4 k-points) to 4.6 min (bands at 94 k-points) on 16 vCPUs, summing to 24 min.", "Gaussian-process model of a hybrid's correction to the bands, 3 runs: 1 to 2 s each on 4 vCPUs, summing to 5 s.", "HSE06+SOC single point with band energies, 3 runs (27 atoms, 18 k-points, light settings): from 1.8 min (bands at 9 k-points) to 2.0 min (bands at 12 k-points) on 32 vCPUs (AMD EPYC), summing to 5.8 min.", "BoltzTraP2, band interpolation and Boltzmann transport, 3 runs (27 atoms, 15 bands): from 28 s (642 irreducible k-points) to 32 s (1,282 irreducible k-points) on 4 vCPUs (Intel Xeon), summing to 88 s.", "BoltzTraP2, band interpolation and search for valleys (27 atoms, 15 bands, 156 irreducible k-points): 3 s on 4 vCPUs (Intel Xeon).", "Together these used 9.7 vCPU-hours."]}}